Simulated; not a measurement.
{"material": "amorphous Si₆₃Al₃₇ oxide", "family": "silicate glasses and oxynitrides", "design": {"base": "Si", "second": "Al", "second_percent": 37, "third": null, "third_percent": 0, "fourth": null, "fourth_percent": 0, "nitrogen": 0}, "nominal_atomic_percent": {"Al": 13.14, "O": 64.48, "Si": 22.38}, "method": "The learned potential PET-MAD-S 1.6 cooled 6 melts of about 101 atoms (starting temperature 4000 to 4500 K) at 88 to 99 K/ps, with its pressure corrected to DFT's, to 45% of their starting temperature, and then to 300 K in a few ps. r²SCAN+rVV10 then relaxed each glass's atoms and volume at 0 K. Springs kept the hot anions from pairing. So fast a quench leaves more disorder than a real glass has, and the composition may really crystallise or unmix. VASP then calculated the cells in r²SCAN+rVV10 at one k-point, without spin. A cell counts as relaxed if no force is over 0.15 eV/Å. A learned potential proposes how the ions follow a strain or a field, and directions in which it slides are pinned. That can leave one cell's modulus a fifth too high. The moduli are Voigt's averages, an upper bound. Neighbours are counted within 1.32 times the cation's usual distance to its three nearest anions, and their means are over the cations. The mean bond length averages each kind of bond's median. The formation energy is from the elements' crystals and molecules, whose runs had their own cutoff and k-meshes, with no correction. The electrons' responses are plain r²SCAN's. The spectrum is of independent electrons on a finer mesh, with the empty bands raised by HSE06's shift. Tauc's line is fitted where α is 30,000 to 200,000 per cm, and no gap is given where it ends well below the cells' lowest transitions. The index is at 633 nm, from ε∞ in a finite field, with that spectrum's dispersion.", "check_against_measurements": {"summary": "Against measurements on dense films and bulk glasses of oxides and oxynitrides, this method's mean error, and its root-mean-square error in a change, were: density 1% low and 5% (45 cases); Young's modulus 18% low and 21% (29 cases); index 1% high and 3% (34 cases); dielectric constant κ 3% low and 37% (76 cases); Tauc gap 13% low and 23% (31 cases, and 1 with no value). Over amorphous materials of all sorts, they were 1% high and 2% for 50 bond lengths, and 1% high and 13% for 53 coordination numbers. No formation energy or thermal conductivity was compared.", "properties": {"density": {"bar": "met", "least_change_taken_as_resolved": "12%"}, "Young's modulus": {"bar": "missed, with an error in a change of 21% (23% among films), against a bar of 11% and 64% for predicting no change", "least_change_taken_as_resolved": "26%"}, "refractive index": {"bar": "missed, with an error in a change of 4.1% among films, against a bar of 3.5% and 19% for predicting no change", "least_change_taken_as_resolved": "7%"}, "dielectric constant κ": {"bar": "missed, with an error in a change of 37% (45% among films), against a bar of 15% and 90% for predicting no change", "least_change_taken_as_resolved": "57%"}, "Tauc gap": {"bar": "missed, with an error in a change of 23%, against a bar of 9% and 39% for predicting no change", "least_change_taken_as_resolved": "26%"}, "mean bond length": {"bar": "missed, with an error in a change of 2.7% among films, against a bar of 2% and 22% for predicting no change", "least_change_taken_as_resolved": "4%"}, "mean coordination number": {"bar": "missed, with an error in a change of 13% (15% among films), against a bar of 10% and 69% for predicting no change", "least_change_taken_as_resolved": "17%"}}}, "density_g_per_cm3": {"mean": 2.356, "standard_error": 0.043, "cells": 6}, "youngs_modulus_gpa": {"mean": 79.942, "standard_error": 2.622, "cells": 6}, "refractive_index": {"mean": 1.513, "standard_error": 0.011, "cells": 4}, "static_dielectric_constant": {"mean": 4.784, "standard_error": 0.107, "cells": 4}, "tauc_gap_ev": {"mean": 6.474, "standard_error": 0.139, "cells": 4}, "mean_coordination": {"mean": 4.079, "standard_error": 0.026, "cells": 6}, "mean_bond_length_angstrom": {"mean": 1.681, "standard_error": 0.004, "cells": 6}, "formation_energy_ev_per_atom": {"mean": -3.004, "standard_error": 0.006, "cells": 6}, "reuss_lower_bound_on_youngs_modulus_gpa": 73.903, "neighbours": {"Al": {"O": {"number": 4.2, "median_distance_angstrom": 1.784}}, "O": {"Al": {"number": 0.862, "median_distance_angstrom": 1.784}, "Si": {"number": 1.387, "median_distance_angstrom": 1.616}}, "Si": {"O": {"number": 4.007, "median_distance_angstrom": 1.616}}}, "spectrum": {"note": "Near and below the gap it includes the defect states that so fast a quench leaves.", "photon_energy_ev": [5.5, 6.0, 6.5, 7.0, 7.5, 8.0, 8.5, 9.0, 9.5], "epsilon_2": [0.001, 0.007, 0.024, 0.081, 0.144, 0.265, 0.399, 0.601, 0.81]}, "notes_on_the_results": {"remarks": ["HSE06's highest filled and lowest empty levels at Γ, which may be a defect's, lie 5.69, 6.00, 5.40, 5.63 eV apart in the cells. It puts the six levels on each side of the gap 1.14 eV further apart, on average, than r²SCAN does.", "Tauc's line is fitted to the cells' mean r²SCAN spectrum of independent electrons, raised by that much, where α is 30,000 to 200,000 cm⁻¹. α first reaches 10,000 cm⁻¹ at 6.75 eV and 100,000 cm⁻¹ at 8.60 eV.", "The cells' own indices are 1.486, 1.507, 1.541, 1.519, and those cells' mean density is 2.406 g/cm³."]}, "run_times": ["melt and quench on the learned potential PET-MAD-S 1.6 (with VASP's single points, to correct its pressure), 5 runs (96 to 104 atoms): 5,794 to 7,646 s each on 4 vCPUs (AMD EPYC).", "r²SCAN+rVV10 relaxation in VASP, 6 runs (96 to 104 atoms): 206 to 444 s each on 16 vCPUs (AMD EPYC, Intel Xeon).", "r²SCAN response to a field in VASP, 4 runs (96 to 104 atoms): 847 to 1,836 s each on 16 vCPUs (AMD EPYC, Intel Xeon).", "r²SCAN+rVV10 force constants in VASP, 4 runs (96 to 104 atoms): 423 to 668 s each on 16 vCPUs (AMD EPYC, Intel Xeon).", "r²SCAN+rVV10 elastic constants in VASP, 6 runs (96 to 104 atoms): 647 to 1,533 s each on 16 vCPUs (AMD EPYC, Intel Xeon).", "HSE06 levels in VASP, 4 runs (96 to 104 atoms): 106 to 157 s each on 16 vCPUs (AMD EPYC, Intel Xeon).", "r²SCAN optical spectrum in VASP, 4 runs (96 to 104 atoms): 312 to 807 s each on 16 vCPUs (AMD EPYC, Intel Xeon).", "r²SCAN response to a field in VASP (again, by damped steps, as the Born charges had missed their sum rule), 2 runs (96 to 101 atoms): 926 to 1,454 s each on 16 vCPUs (AMD EPYC, Intel Xeon).", "melt and quench on the learned potential PET-MAD-S 1.6 (101 atoms): 3,654 s on 4 vCPUs (Intel Xeon)."]}